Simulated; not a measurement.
{"step": "RhCl* → Rh* + Cl*", "covered_by": "Cl*, 12 in the cell, or 7.6 a nm²", "face": "MnP-type RhSi(011)", "about": "Part of a network of reactions for the thermal atomic layer deposition of RhSi on itself. The slab was cut from the crystal at rev-vdW-DF2's lattice (a = 5.570, b = 3.107, c = 6.393 Å), and is 7.0 Å thick, with its lowest 50% of atoms held and Si outermost. In rev-vdW-DF2 it had the lowest surface energy of 38 endings of 9 low-index faces that aren't polar, each in its smallest cell, at chemical potentials midway between those of the film's equilibria with its two neighbouring solids. In rev-vdW-DF2's tests of this slab with Cl, CO and an adatom, a finer k-mesh than the energies' moved an energy of adsorption by up to 0.02 eV (1.2%), and more held layers by 0.05 eV (3.8%), where the percentages are of those energies' mean size. The film is taken to be this form of the crystal, though it may grow in another, or be amorphous.", "method": "Plane-wave PAW DFT in our DFT code. rev-vdW-DF2 made the structures and vibrations, from starts that learned potentials proposed, and r²SCAN+rVV10, optB88-vdW and RPBE are single points on those structures. optB88-vdW is close kin to rev-vdW-DF2, so their agreement shows little. RPBE has no dispersion, so it binds large fragments too weakly, to the slab and to each other. A star marks what is adsorbed. Energies are electronic, with no zero-point energy unless they say so. PET-MAD ran with D3 dispersion. The slab is Rh48Si48, with its lowest 48 atoms held, in a cell of 1.58 nm² by 22.5 Å, with a dipole correction. Its k-mesh is 2×2 shifted for structures and 2×2 shifted for energies, which are extrapolated from a Gaussian smearing of 0.2 eV. Each energy had a search for lower electronic states. rev-vdW-DF2's also tested for a magnet, and the other methods have spin only where it found one. In a bond or a structure the slab's atoms are marked (s) and the layer's (l), and z is from the slab's highest atom under the layer alone. Atoms count as bonded within 1.22 times the sum of their covalent radii plus 0.1 Å, and hollows of different stacking aren't told apart. Wavenumbers are with the slab held still, so by the reduced mass the stretch of a bond to one of its atoms is too low, by up to about half where that atom is much the lighter. The layer is held still too, so the stretch of a heavy atom's bond to one of its light atoms can be several times too low. The layer's copies are spectators, and whatever the equation names is added to them. Every structure has that same count, which stay whole on the slab but are arranged anew, and its energy is taken against the layer alone, as its own search arranged it, which needn't be the lowest way. What is added can squeeze the spectators into the rest of a small cell, which can cost more than on a wide face at this coverage. Only a metal atom that is added, bare or in a complex, may bond to spectators, and not if one of its ligands is their like. Any other bond to one counts as another species, and so as another step. Whether such a layer would form, or last at a process's temperature, isn't tested here. Each reactant and product is at its lowest found, in a cell of its own with the whole layer.", "the_layer_alone_in_rev-vdW-DF2": {"copies_by_their_bonds": {"Cl to 1 Si": 8, "Cl to 2 Rh": 4}}, "search": "The learned potential PET-MAD began 36 scans and 80 guesses with the bonds half made, tried tops in 64 further arrangements of the spectators, and refined the lowest. DFT tried 1 of its lowest paths, and a lower one may exist. Moves between sites, of the spectators too, are taken to be faster than the step.", "known_errors": ["Against 15 barriers of small molecules on Ru, Rh, Ir and NiAl, derived from measurements (three are those of functionals that match molecular beams, one of them RPBE), the mean absolute error was 0.41 eV (46% of the mean size) in rev-vdW-DF2, 0.50 (55%) in r²SCAN+rVV10, 0.35 (39%) in optB88-vdW and 0.16 (18%) in RPBE. On average rev-vdW-DF2 put the 7 from the gas 0.56 eV (77%) too low, the 5 splittings on the surface 0.29 eV (31%) too low and the 3 recombinations 0.28 eV (22%) too high. In rev-vdW-DF2, 29 differences between them of over 0.2 eV (0.87 on average) were 58% off, and 86% had the right sign. So rev-vdW-DF2 missed our pass mark (0.2 eV and 25%, with differences under 50% off and 85% right in sign). RPBE met it. Trends between faces are barely tested. No measured case had a halogen, a precursor or a large ligand, or was on Mo or a silicide.", "In all 26 whole reactions that were checked against tabulated enthalpies (of metal halides, carbonyls and RuO₄), all four methods put the way from the gaseous precursor to the film too far uphill, by a mean 1.6 to 1.9 eV a molecule (47% to 57% of the mean size). Their spread doesn't show this error, and how it's shared among the steps is unknown.", "That check is of clean faces. Among spectators only two values were checked, water's binding among O on Ru and CO's barrier to burning among O on Rh (with 0.44 of a layer, against the measured 0.5), and the mean absolute error was 0.18 eV (20% of the mean size) in rev-vdW-DF2, 0.33 (37%) in r²SCAN+rVV10, 0.18 (21%) in optB88-vdW and 0.27 (30%) in RPBE. These are too few for a pass.", "A lower arrangement may exist. A fragment that is no step's reactant has seldom had such a start.", "Of 161 random states and tops on covered faces, a search twice as long from another seed found one lower by over 0.1 eV for 29 (18%), by 1.12 eV at most, and only a higher one for 25. It found one for 1 of the 2 that had none.", "In 14 random cases with no spin in the narrower cells, VASP's r²SCAN+rVV10 gave the saddles' heights over their two ends within 0.008 eV of this program's on average (1.0% of their mean size), and 0.04 eV at worst."], "outcome": "On the lowest proposed path DFT found no saddle, and its products relaxed straight back to the reactants. The path may rise further, so the barrier is a lower bound for it. The top is no stationary point: DFT relaxed it with its reacting coordinates held where PET-MAD's path was highest, and with springs on any other bond within the adsorbate that was about to part.", "top_above_the_reactants_eV": {"covered": {"r²SCAN+rVV10": 2.8, "optB88-vdW": 2.55, "RPBE": 2.73}, "clean": {"rev-vdW-DF2": 0.26, "r²SCAN+rVV10": 0.34, "optB88-vdW": 0.26, "RPBE": 0.24}}, "rates": {"about": "By transition-state theory, at kT/h over the highest in free energy of the top and the two sides, with no tunnelling, diffusion or count of equivalent paths. Where two fragments meet, a constant is per site, and is to be multiplied by both coverages. The adsorbate's atoms vibrate harmonically on a rigid slab, with imaginary modes and those under 50 cm⁻¹ raised to that, which understates the entropy of what is loosely bound. They leave out the layer's own vibrations and the entropy of its arrangements. The products apart have no energy here, so no rise to them is counted.", "°C": [200, 300, 400], "forward": {"rev-vdW-DF2_zero_point_change_to_the_top_eV": -0.01, "rev-vdW-DF2_prefactor_over_the_top_at_300_°C_per_s": "2.6e+12", "log10_rate_constant_per_s": {"rev-vdW-DF2": [-15.1, -10.3, -6.9], "r²SCAN+rVV10": [-17.4, -12.2, -8.5], "optB88-vdW": [-14.7, -9.9, -6.6], "RPBE": [-16.6, -11.5, -8.0], "range": [2.7, 2.3, 1.9], "range_without_RPBE": [2.7, 2.3, 1.9]}}}, "in_rev-vdW-DF2": {"apart": {"RhCl*": "Rh to 4 Rh and 2 Si; Cl to 1 Rh", "Cl*": "Cl to 1 Si"}, "along_the_path": {"before": {"eV_against_the_top_on_the_structures_mesh": -2.26, "parting_Rh1–Cl2_Å": 2.26, "bonded": "Rh to 4 Rh and 2 Si; Cl to 1 Rh"}, "top": {"eV_against_the_top_on_the_structures_mesh": 0.0, "parting_Rh1–Cl2_Å": 4.12, "bonded": "Rh to 4 Rh and 2 Si; Cl to 1 Rh and 1 Si"}}, "at_the_top": {"bonds_to_the_slab_Å": {"Rh1–Si(s)": [2.19, 2.38], "Rh1–Rh(s)": [2.53, 2.89, 2.93, 3.08], "Cl2–Si(s)": [2.09], "Cl2–Rh(s)": [2.78]}, "bader_charge_e": -1.2, "bader_charges_e": {"Rh1": -0.54, "Cl2": -0.66}, "work_function_eV": {"the_layer_alone": 6.03, "with_it": 5.82}, "wavenumbers_cm-1": "111 122 150 160 200 322", "to_the_nearest_spectators_Å": ["Cl2–Cl(l) 2.98", "Cl2–Cl(l) 3.01", "Rh1–Cl(l) 3.77"], "structure_Å": "Rh1 0.00 0.00 0.60; Cl2 0.01 3.99 1.61; Si(s) -0.04 0.47 -1.73; Rh(s) -2.34 0.10 -1.16; Rh(s) 2.05 1.53 -1.11; Rh(s) -0.59 2.53 -0.67; Rh(s) -0.34 -1.95 -0.97; Si(s) 1.95 -0.73 -0.10; Si(s) -1.28 5.48 0.94; Cl(l) 2.58 5.37 0.99; Cl(l) -1.78 6.04 2.88; Cl(l) -2.77 1.99 2.21"}}, "notes": ["Rh* is bonded to a spectator, which the reactant and the top weren't allowed to be. So the two sides aren't alike, and no energy or rate is taken from the products."], "doubts": ["Some of these results are doubtful; see the notes after them."], "notes_on_the_results": {"doubts": ["RhCl*, with the layer, moves an atom of the slab by about 0.8 Å, so it doesn't simply lie on the face as that was cut.", "In rev-vdW-DF2 1 of 5 starts of RhCl* on the clean face didn't stay as they were. The lowest of those became Rh* + Cl*, 0.04 eV below the given state, which may be short-lived.", "The top, with the layer, moves an atom of the slab by about 1.65 Å, so it doesn't simply lie on the face as that was cut."]}, "run_times": ["a search for a fragment's layers with the learned potential PET-MAD (116 atoms): 2,883 s on 16 vCPUs (AMD EPYC).", "anneals by molecular dynamics, and relaxations with a learned potential, and not DFT (108 atoms): 26 s on one shared H100.", "relaxations with a learned potential, and not DFT (108 atoms): 1 s on one shared H100.", "rev-vdW-DF2 relaxation of a slab in our DFT code, 5 runs (108 atoms): 94 to 211 s each on 16 vCPUs (AMD EPYC, Intel Xeon).", "rev-vdW-DF2 single point on a slab in our DFT code, with a search for lower electronic states, 3 runs (108 to 110 atoms): 33 to 435 s each on 16 vCPUs (AMD EPYC).", "a search for a fragment's poses with the learned potential PET-MAD (98 atoms): 185 s on 16 vCPUs (AMD EPYC).", "a search for a step's saddles with the learned potential PET-MAD, 2 runs (98 to 110 atoms): 759 to 1,170 s each on 16 vCPUs (AMD EPYC, Intel Xeon).", "a search for a fragment's poses among spectators with the learned potential PET-MAD (110 atoms): 599 s on 16 vCPUs (Intel Xeon).", "rev-vdW-DF2 search for a saddle and its ends in our DFT code, with the learned potential PET-MAD choosing the steps (110 atoms): 1,395 s on 16 vCPUs (AMD EPYC).", "r²SCAN+rVV10 single point on a slab in our DFT code, with a search for lower electronic states, 2 runs (108 to 110 atoms): 141 to 185 s each on 16 vCPUs (AMD EPYC).", "optB88-vdW single point on a slab in our DFT code, with a search for lower electronic states, 2 runs (108 to 110 atoms): 32 to 39 s each on 16 vCPUs (AMD EPYC).", "RPBE single point on a slab in our DFT code, with a search for lower electronic states, 2 runs (108 to 110 atoms): 23 to 41 s each on 16 vCPUs (AMD EPYC, Intel Xeon).", "rev-vdW-DF2 force constants of an adsorbate by finite differences in our DFT code (110 atoms): 637 s on 16 vCPUs (Intel Xeon)."]}